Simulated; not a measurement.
{"step": "CH2CHCH2* → CH2CHCH* + H*", "face": "Pt(111)", "about": "Part of a network of reactions for the thermal atomic layer deposition of Pt on itself. The slab was cut from the crystal at rev-vdW-DF2's lattice (a = 3.954 Å), and is 6.8 Å thick, with its lowest 50% of atoms held. In rev-vdW-DF2's tests of this slab with Cl, CO and an adatom, a finer k-mesh than the energies' moved an energy of adsorption by up to 0.02 eV (1.5%), a wider cell (where the site was the same) by 0.03 eV (1.7%), and more held layers by 0.04 eV (2.7%), where the percentages are of those energies' mean size.", "method": "Plane-wave PAW DFT in our DFT code. rev-vdW-DF2 made the structures and vibrations, from starts that learned potentials proposed, and r²SCAN+rVV10, optB88-vdW and RPBE are single points on those structures. optB88-vdW is close kin to rev-vdW-DF2, so their agreement shows little, and RPBE has no dispersion, so it binds large fragments too weakly. A star marks what is adsorbed. Each fragment is alone in its cell on a clean face, where a film that grows is crowded and rough. Energies are electronic, with no zero-point energy unless they say so. The slab is Pt76, with its lowest 38 atoms held, in a cell of 1.29 nm² by 22.5 Å, with a dipole correction. Its k-mesh is 2×2 shifted for structures and 3×3 shifted for energies, which are extrapolated from a Gaussian smearing of 0.2 eV. Each energy had a search for lower electronic states. rev-vdW-DF2's also tested for a magnet, and the other methods have spin only where it found one. Wavenumbers are with the slab held still, so by the reduced mass the stretch of a bond to one of its atoms is too low, by up to about half where that atom is much the lighter. Reactants and products are each at their lowest found, and apart, from runs that aren't among those timed here. Atoms count as bonded within 1.22 times the sum of their covalent radii plus 0.1 Å, and hollows of different stacking aren't told apart.", "search": "The learned potential PET-MAD began 18 scans and 40 guesses with the bonds half made, and refined the lowest, which it also tried at 24 other places. Another learned potential climbed from 32 copies of the lowest tops. DFT tried 1 of the lowest paths, and a lower one may exist. Moves between sites and conformers are taken to be faster than the step. One calculator jumped between all these structures, which is the likely cause of any warning on its trajectory's energy.", "known_errors": ["Against 15 barriers of small molecules on Ru, Rh, Ir and NiAl, derived from measurements (three are those of functionals that match molecular beams, one of them RPBE), the mean absolute error was 0.41 eV (46% of the mean size) in rev-vdW-DF2, 0.50 (55%) in r²SCAN+rVV10, 0.35 (39%) in optB88-vdW and 0.16 (18%) in RPBE. On average rev-vdW-DF2 put the 7 from the gas 0.56 eV (77%) too low, the 5 splittings on the surface 0.29 eV (31%) too low and the 3 recombinations 0.28 eV (22%) too high. In rev-vdW-DF2, 29 differences between them of over 0.2 eV (0.87 on average) were 58% off, and 86% had the right sign. So rev-vdW-DF2 missed our pass mark (0.2 eV and 25%, with differences under 50% off and 85% right in sign). RPBE met it. Trends between faces are barely tested. No measured case had a halogen, a precursor or a large ligand, or was on Mo or a silicide.", "A random 162 steps were searched again on PET-MAD alone, about three times as hard and from another seed. In rev-vdW-DF2 its top was over 0.1 eV lower (about 14% of a typical barrier) in 24, and that much higher in 11. Only 10 of the lower ones were converged saddles that lead to the products, and those were at most 0.5 eV lower.", "As a test of the program alone, VASP made r²SCAN+rVV10 single points on the same structures for 1099 steps of smaller fragments without spin. Its barriers differed from our DFT code's by a mean 0.004 eV (0.6% of their mean size), and by at most 0.03."], "outcome": "The top is a saddle that was converged on DFT's forces, with a negative curvature along its mode. DFT relaxations from its two sides gave the structures before and after it. Those could stop at 0.05 eV/Å, so either may be a shelf and no true minimum.", "top_above_the_reactants_eV": {"rev-vdW-DF2": 0.84, "r²SCAN+rVV10": 0.75, "optB88-vdW": 0.98, "RPBE": 0.98, "range": "0.23 eV, 26% of their mean size (0.23 eV without RPBE)"}, "reaction_energy_eV": {"rev-vdW-DF2": 0.13, "r²SCAN+rVV10": 0.01, "optB88-vdW": 0.25, "RPBE": 0.25, "range": "0.24 eV, 150% of their mean size (0.24 eV without RPBE)", "signs": "too near zero to tell"}, "rates": {"about": "By transition-state theory, at kT/h over the highest in free energy of the top and the two sides, with no tunnelling, diffusion or count of equivalent paths. Where two fragments meet, a constant is per site, and is to be multiplied by both coverages. The adsorbate's atoms vibrate harmonically on a rigid slab, with imaginary modes and those under 50 cm⁻¹ raised to that, which understates the entropy of what is loosely bound.", "°C": [200, 300, 400], "forward": {"rev-vdW-DF2_zero_point_change_to_the_top_eV": -0.14, "rev-vdW-DF2_prefactor_over_the_top_at_300_°C_per_s": "6.9e+12", "log10_rate_constant_per_s": {"rev-vdW-DF2": [5.3, 6.6, 7.6], "r²SCAN+rVV10": [6.2, 7.4, 8.3], "optB88-vdW": [3.8, 5.5, 6.6], "RPBE": [3.8, 5.4, 6.6], "range": [2.4, 2.0, 1.7], "range_without_RPBE": [2.4, 1.9, 1.7]}}, "backward": {"rev-vdW-DF2_zero_point_change_to_the_top_eV": 0.04, "rev-vdW-DF2_prefactor_over_the_top_at_300_°C_per_s": "1.3e+13", "log10_rate_constant_per_s": {"rev-vdW-DF2": [5.0, 6.5, 7.5], "r²SCAN+rVV10": [4.8, 6.3, 7.3], "optB88-vdW": [4.9, 6.4, 7.4], "RPBE": [4.9, 6.4, 7.4], "range": [0.2, 0.2, 0.2], "range_without_RPBE": [0.2, 0.2, 0.2]}}}, "in_rev-vdW-DF2": {"apart": {"CH2CHCH2*": "C to 1 Pt (×3)", "CH2CHCH*": "C to 2 Pt; C to 1 Pt (×2)", "H*": "H to 3 Pt"}, "along_the_path": {"before": {"eV_against_the_top_on_the_structures_mesh": -0.83, "parting_C6–H7_Å": 1.1, "bonded": "C to 1 Pt (×3)"}, "top": {"eV_against_the_top_on_the_structures_mesh": 0.0, "parting_C6–H7_Å": 1.55, "bonded": "C to 1 Pt (×2); C to 2 Pt; H to 1 Pt"}, "after": {"eV_against_the_top_on_the_structures_mesh": -0.49, "parting_C6–H7_Å": 2.85, "bonded": "C to 1 Pt (×2); C to 2 Pt; H to 2 Pt"}}, "at_the_top": {"bonds_to_the_slab_Å": {"C1–Pt(s)": [2.08], "C4–Pt(s)": [2.2], "C6–Pt(s)": [2.1, 2.19], "H7–Pt(s)": [1.63]}, "own_bonds_Å": {"C1–H2": 1.1, "C1–H3": 1.1, "C1–C4": 1.48, "C4–H5": 1.1, "C4–C6": 1.43, "C6–H8": 1.1}, "bader_charge_e": 0.06, "bader_charges_e": {"C1": -0.05, "H2": 0.04, "H3": 0.05, "C4": -0.03, "H5": 0.07, "C6": -0.18, "H7": 0.07, "H8": 0.08}, "work_function_eV": {"clean": 5.95, "with_it": 5.19}, "d_band_centre_of_the_bonded_atoms_when_clean_eV": -2.18, "largest_move_of_a_slab_atom_Å": 0.19, "wavenumbers_cm-1": "779i 164 170 272 392 452 507 532 605 734 824 920 924 1028 1056 1127 1199 1345 1403 1930 2945 2990 3015 3037", "structure_Å": "C1 0.00 0.00 2.10; H2 -0.16 -0.99 2.55; H3 0.89 0.49 2.53; C4 -1.20 0.86 2.13; H5 -2.00 0.61 2.84; C6 -1.16 2.21 1.65; H7 0.27 2.80 1.78; H8 -1.77 2.97 2.15; Pt(s) 0.47 -0.17 0.08; Pt(s) -2.13 0.95 0.14; Pt(s) 0.22 2.73 0.16"}}, "run_times": ["a search for a fragment's poses with the learned potential PET-MAD (84 atoms): 366 s on 16 vCPUs (Intel Xeon).", "a search for a step's saddles with the learned potential PET-MAD (84 atoms): 431 s on 16 vCPUs (AMD EPYC).", "rev-vdW-DF2 search for a saddle and its ends in our DFT code, with the learned potential PET-MAD choosing the steps (84 atoms): 592 s on 16 vCPUs (AMD EPYC).", "rev-vdW-DF2 relaxation of a slab in our DFT code (76 atoms): 85 s on 16 vCPUs (Intel Xeon).", "rev-vdW-DF2 single point on a slab in our DFT code, with a search for lower electronic states, 3 runs (76 to 84 atoms): 46 to 693 s each on 16 vCPUs (AMD EPYC, Intel Xeon).", "r²SCAN+rVV10 single point on a slab in our DFT code, with a search for lower electronic states, 2 runs (76 to 84 atoms): 208 to 639 s each on 16 vCPUs (AMD EPYC, Intel Xeon).", "optB88-vdW single point on a slab in our DFT code, with a search for lower electronic states, 2 runs (76 to 84 atoms): 71 to 161 s each on 16 vCPUs (AMD EPYC, Intel Xeon).", "RPBE single point on a slab in our DFT code, with a search for lower electronic states, 2 runs (76 to 84 atoms): 75 to 78 s each on 16 vCPUs (AMD EPYC).", "searches for saddles and their ends with a learned potential, and not DFT (84 atoms): 21 s on one shared H100.", "rev-vdW-DF2 force constants of an adsorbate by finite differences in our DFT code, 2 runs (84 atoms): 486 to 1,755 s each on 16 vCPUs (AMD EPYC, Intel Xeon)."]}